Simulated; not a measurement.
{"formula": "Y3MnO7", "space_group": "C222_1", "property": "effective masses", "method": {"name": "r²SCAN+U without spin–orbit coupling or phonons, as the bare bands' conductivity masses, averaged over each edge's carriers at 300 K", "program": "The DFT code and BoltzTraP2 26.3.1"}, "notes": ["A carrier's mass is the harmonic mean over directions.", "The distance to the next band is the least at one k-point, among the states within 0.1 eV of the edge.", "A density-of-states mass is that of one band with both spins which would hold as many carriers.", "The moments are held in their order, which a real crystal may have lost at 300 K. Another order, even of nearly the same energy, can halve or double a heavy mass.", "These masses can depend strongly on the U, and with the same U two codes differed by a quarter in one of our tests. Real carriers in such a crystal may hop as small polarons, which are left out.", "Coordinates of k are in the reciprocal axes of the conventional cell.", "The remaining notes are on the crystal's structure and ground state.", "In our tests on oxides, the gap in r²SCAN with a U missed measured ones by 0.5 eV on average, and was about as often too wide as too narrow.", "r²SCAN+U can choose the wrong magnetic order, or give one to a crystal that really has none."], "caution": "Some of these results are doubtful; see the notes after them.", "values": {"electron_mass_mₑ": 1.9, "electron_masses_by_direction_mₑ": {"along a": 1.2, "along b": 2.0, "along c": 3.5}, "electron_density_of_states_mass_mₑ": 1.2, "effective_density_of_conduction_states_at_300_K_per_cm3": 3.3e+19, "conduction_bottom_at": "zone-boundary point k = (0, 1, 0)", "distance_to_the_next_conduction_band_of_its_spin_eV": 0.23, "distance_to_the_conduction_bottom_of_the_other_spin_eV": 1.42, "hole_mass_mₑ": 3.3, "hole_masses_by_direction_mₑ": {"along c": 1.9, "along a": 3.1, "along b": 12}, "hole_density_of_states_mass_mₑ": 3.4, "effective_density_of_valence_states_at_300_K_per_cm3": 1.5e+20, "valence_top_at": "near k = (0, 0.38, 0)", "distance_to_the_next_valence_band_of_its_spin_eV": 0.0, "distance_to_the_valence_top_of_the_other_spin_eV": 0.05}, "structure": {"cell": {"a": 7.492, "b": 10.093, "c": 7.325}, "sites": [["Y", "4a", 0.0325, 0, 0], ["Y", "8c", 0.2286, 0.2727, 0.7555], ["Mn", "4a", 0.488, 0, 0], ["O", "4b", 0, 0.1347, 0.25], ["O", "4b", 0, 0.5637, 0.25], ["O", "4b", 0, 0.8623, 0.25], ["O", "8c", 0.1897, 0.3884, 0.0324], ["O", "8c", 0.1991, 0.3751, 0.4752]], "relaxed_in": "r²SCAN+U (U = 1.7 eV on Mn)", "starting_structure": "a calculated one from the Alexandria database"}, "ground_state": {"method": "r²SCAN+U", "program": "dft", "energy_above_hull_meV_per_atom": 83, "magnetic_order": "ferromagnetic", "kind_of_order_is_decided_in_this_method": false}, "notes_on_the_results": {"notes": ["HSE06 puts the valence top at Γ, so the holes' masses may differ from these.", "The gap of these bands, 0.42 eV, is well under HSE06's, 1.62, but HSE06 can overstate the gaps of such compounds, so either may be the nearer.", "The real crystal may be a metal, without these band edges.", "The remaining notes are on the crystal's structure and ground state.", "The magnetic order is undecided, since the lowest states are too close to rank with confidence.", "The gap depends on the order: in r²SCAN+U and on the same k-points, another state, with opposed spins and no net moment, has a gap that is 0.22 eV wider."], "on_the_method": {"known_error": "We have no test on magnets or on bands as narrow as its holes', whose masses depend strongly on the functional and the U, and whose real carriers often hop as small polarons."}}, "run_times": {"this_property": ["r²SCAN+U single point with band energies, 6 runs (22 atoms, 144 k-points, spin-polarised): from 24 s (bands at 1 k-point) to 2.0 min (bands at 320 k-points) on 16 vCPUs (AMD EPYC), summing to 7.9 min.", "BoltzTraP2, band interpolation and Boltzmann transport (22 atoms, 14 bands, 504 irreducible k-points): 10 s on 4 vCPUs (AMD EPYC).", "Together these used 2.1 vCPU-hours."]}}